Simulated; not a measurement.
{"formula": "Ni2VSe4", "space_group": "P-42m", "property": "relaxed structure and formation energy", "method": {"name": "r²SCAN+rVV10", "program": "dft", "known_error": "On layered crystals in our tests, it missed measured formation enthalpies by 0.08 eV per atom and volumes by 1.9% on average. Its competing phases and elements may have used any of our builds. Put on one zero, their energies agreed within 0.13 meV per atom in nine of ten, but about one magnetic run in fifty ended in another state."}, "notes": ["A learned potential took the relaxation's first steps, and DFT finished it. No distortion of lower symmetry was looked for, except any that an order of spins or orbitals brings, so the crystal may be unstable against one.", "The hull is built from a list of measured and predicted phases of these elements, in the same method. Most of those were relaxed by a learned potential and then loosely by DFT, which in a few left the potential's cell as it was.", "In our tests the cohesive energies of 22 transition metals missed by 0.4 eV per atom on average, and a compound carries its elements' errors in proportion.", "The formation energy is relative to ferromagnetic fcc Ni, bcc V and trigonal Se.", "Our list of phases has no other structure of this formula, so none was compared.", "r²SCAN+rVV10 can give a metal moments that are too large, or that the real one lacks, and can choose the wrong order."], "caution": "Some of these results are doubtful; see the notes after them.", "values": {"formation_energy_eV_per_atom": -0.498, "energy_above_hull_meV_per_atom": 105, "cohesive_energy_eV_per_atom": 4.15, "band_gap_eV": 0.0, "states_at_fermi_level_per_eV_per_atom": 0.12, "unenhanced_sommerfeld_coefficient_mJ_per_K2_per_mol_of_atoms": 0.28, "density_g_per_cm3": 5.14, "volume_Å3_per_atom": 22.36, "magnetic_order": "antiferromagnetic", "kind_of_order_is_decided_in_this_method": true, "net_moment_μB_per_formula_unit": 0.0, "dimensions_of_bonding": 2, "is_polar": false, "nearest_neighbours_Å": {"V–Se": 2.31, "Ni–Se": 2.33}, "neighbours": {"Ni": "4 Se at 2.33 Å and 2 V at 2.71 Å [NiSe₄ tetrahedron]", "V": "4 Se at 2.31 Å and 4 Ni at 2.71 Å [VSe₄ tetrahedron]", "Se": "1 V at 2.31 Å and 2 Ni at 2.33 Å"}, "shortest_distances_of_other_pairs_Å": {"Ni–Ni": 3.84}, "lowest_mixture_of_other_formulas": [{"formula": "Ni3Se4", "space_group": "Fd-3m", "share_of_atoms": 0.667, "formation_energy_eV_per_atom": -0.378, "structure_is_from": "the Materials Project"}, {"formula": "V3Se4", "space_group": "C2/m", "share_of_atoms": 0.333, "formation_energy_eV_per_atom": -1.055, "structure_is_from": "the Materials Project"}], "energy_above_that_mixture_meV_per_atom": 105}, "structure": {"cell": {"a": 5.427, "c": 5.314}, "sites": [["Ni", "2e", 0.5, 0, 0], ["V", "1a", 0, 0, 0], ["Se", "4n", 0.2458, 0.2458, 0.2496]], "relaxed_in": "r²SCAN+rVV10", "before_relaxation": {"source": "a calculated one from the Alexandria database", "space_group": "P-42m", "cell": {"a": 5.61, "c": 5.366}, "sites": [["Ni", "2e", 0.5, 0, 0], ["V", "1a", 0, 0, 0], ["Se", "4n", 0.2515, 0.2515, 0.2246]]}}, "notes_on_the_results": {"notes": ["The states at the Fermi level are averaged over about 0.1 eV. Its bands overlap so little that this average may be what gives it most of them, so they and the Sommerfeld coefficient are only rough.", "Through its 4 Se, Ni shares edges with 2 V, and corners with 4 Ni (Ni–Se–Ni 111°). Through its 4 Se, V shares edges with 4 Ni.", "The strongest bonds, judged by their lengths, form layers, and the shortest contact between those is Se–Se at 3.77 Å.", "Any gap is under 0.05 eV, as the valence and conduction bands touch or nearly do.", "Its bands, in r²SCAN+rVV10, touch or overlap only slightly, and that functional can close a real gap."]}, "run_times": {"relaxation_and_ground_state": ["The learned potential PET-OMat, first guess at the structure, which DFT may not use (7 atoms): 9 s on 4 vCPUs (AMD EPYC).", "r²SCAN+rVV10 single point, 9 runs: from 8 s (7 atoms, 200 k-points, light settings) to 20 s (7 atoms, 200 k-points, spin-polarised, light settings) on 4 vCPUs, summing to 2.2 min.", "r²SCAN+rVV10 single point, 4 runs (14 atoms, spin-polarised, light settings): from 11 s (100 k-points) to 18 s (128 k-points) on 16 vCPUs (AMD EPYC), summing to 59 s.", "r²SCAN+rVV10 relaxation, 3 runs (spin-polarised): from 18 s (7 atoms, 250 k-points, 7 steps) to 27 s (14 atoms, 294 k-points, 5 steps) on 16 vCPUs (AMD EPYC), summing to 68 s.", "r²SCAN+rVV10 single point with band energies, 4 runs (14 atoms, 294 k-points, spin-polarised): from 23 s (bands at 36 k-points) to 1.7 min (bands at 258 k-points) on 16 vCPUs, summing to 3.3 min.", "Together these used 96 vCPU-minutes."]}}